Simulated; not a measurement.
{"material": "amorphous Al₀.₉In₀.₁O₁.₅ on GaN", "family": "amorphous insulators on GaN and silicon carbide", "design": {"channel": "GaN", "host": "Al", "guest": "In", "share": 0.1, "nitrogen": 0}, "what": "one cell of amorphous Al₀.₉In₀.₁O₁.₅", "formula": "Al45In5O75", "method": "Quenched from the melt with the learned potential PET-MAD, which also gave the vibrations, and relaxed with its cell in r²SCAN (our DFT code). The gap with vibrations is from one snapshot, so its difference from the gap at rest is noisy. A gap is at Γ. It passes over one filled level for every 20 anions, and up to as many empty ones that are spread over fewer than ten atoms. Our DFT code is version 0.2.0, and VASP is version 6.6.1, in our patched build r10. PET-MAD gives forces in two ways, as the gradient of its energy and by a quicker direct prediction, which needn't agree with it. This cell was quenched with the gradient, and the glasses in the method's own check against measurements with the direct forces. The optical permittivity is from r²SCAN in VASP.", "check_against_measurements": {"summary": "Barriers for holes were compared with 18 photoemission values from three groups, mostly of simple oxides on GaN. A change of insulator within one group's values was 0.63 eV off, against 1.03 eV for predicting no change, but among the metal oxides alone it was hardly better than predicting no change. Barriers for electrons failed the same check (1.6 eV off, no better than no change), and oxynitrides, the interface's own dipole and the other properties are unchecked.", "properties": {"barrier for holes": {"bar": "missed, with an error in a change of 0.63 eV, where 0.5 was allowed and predicting no change gives 1.03", "least_change_taken_as_resolved": "0.65 eV"}}, "failed": {"barrier for electrons": "an error in a change of 1.63 eV, against a bar of 0.50 and 1.60 for predicting no change"}}, "known_limit": "Against 12 measured cases on GaN and SiC, ten of this method's conduction edges were within about 0.8 eV, as often high as low. MgO's was about 3 eV too low, and that of an oxide of Al and Ti 1.5 eV too high. So a change in the barrier for electrons between insulators was no better than predicting none.", "caveats": ["By our own rule, a cell is partly crystallised if its cations' strongest Bragg peak is over half a perfect crystal's. Glassy ones have 0.15 to 0.4 of it, and some lie between.", "The hybrid's gaps of these glasses can miss those of real films by about 2 eV either way. Silica's is 9.9 eV against a measured 8.9 (Afanas'ev and Stesmans, 2000), and MgO's barriers on GaN are 2.3 eV for holes and 0.1 for electrons, against a measured 1.2 and 2.8 (Supardan and colleagues, 2019)."], "quench_ps": 13.8, "partly_crystallised": false, "density_g_cm3": 3.324, "optical_permittivity_zz": 2.804, "gap_ev": {"r2scan": 3.558, "hse06": 4.668, "dielectric_dependent_pbe0": 6.479, "dielectric_dependent_pbe0_with_vibrations": 6.07}, "cations": {"Al": {"anions_around": 4.444, "median_bond_angstrom": 1.799}, "In": {"anions_around": 5.4, "median_bond_angstrom": 2.2}}, "largest_force_left_ev_angstrom": 0.061, "structure_from_learned_potential": {"lattice_angstrom": [[11.424, 0.0, 0.0], [0.0, 11.424, 0.0], [0.0, 0.0, 11.424]], "sites_fractional": [["O", 0.1619, 0.7795, 0.1864], ["O", 0.6723, 0.4246, 0.2592], ["O", 0.9087, 0.9793, 0.7419], ["O", 0.1467, 0.0655, 0.3744], ["Al", 0.1911, 0.6982, 0.0581], ["O", 0.8348, 0.0601, 0.2212], ["Al", 0.5466, 0.6486, 0.5555], ["O", 0.71, 0.2132, 0.0793], ["Al", 0.5758, 0.4297, 0.1367], ["O", 0.4694, 0.9727, 0.6168], ["O", 0.1441, 0.1821, 0.6155], ["O", 0.7737, 0.0058, 0.9413], ["Al", 0.9809, 0.6589, 0.8834], ["O", 0.301, 0.895, 0.4534], ["Al", 0.8103, 0.7129, 0.2335], ["O", 0.9214, 0.1549, 0.0141], ["Al", 0.1387, 0.8788, 0.9021], ["Al", 0.3255, 0.5557, 0.5512], ["Al", 0.0627, 0.1145, 0.0684], ["Al", 0.4735, 0.9316, 0.1551], ["Al", 0.6638, 0.3302, 0.8866], ["In", 0.9052, 0.3606, 0.5201], ["Al", 0.0043, 0.0943, 0.6484], ["Al", 0.1771, 0.189, 0.4657], ["O", 0.8855, 0.7371, 0.7824], ["Al", 0.158, 0.4507, 0.4224], ["Al", 0.281, 0.1032, 0.9375], ["O", 0.5288, 0.5713, 0.1237], ["Al", 0.0149, 0.3351, 0.2613], ["O", 0.0346, 0.1946, 0.2089], ["O", 0.4649, 0.787, 0.2586], ["Al", 0.3401, 0.2622, 0.0781], ["O", 0.3413, 0.5689, 0.8493], ["O", 0.257, 0.7543, 0.9306], ["In", 0.264, 0.7371, 0.3459], ["O", 0.6037, 0.2297, 0.5509], ["Al", 0.3001, 0.0245, 0.3661], ["Al", 0.2197, 0.4828, 0.9041], ["O", 0.5105, 0.9647, 0.8648], ["O", 0.6614, 0.0721, 0.712], ["O", 0.8963, 0.1611, 0.5483], ["O", 0.5919, 0.8048, 0.5087], ["Al", 0.8219, 0.4773, 0.2454], ["Al", 0.9714, 0.8435, 0.6945], ["O", 0.1954, 0.3837, 0.786], ["O", 0.7127, 0.4379, 0.5085], ["O", 0.2696, 0.5614, 0.4032], ["O", 0.3732, 0.0063, 0.2374], ["O", 0.0645, 0.9881, 0.1577], ["O", 0.334, 0.1641, 0.4353], ["O", 0.1068, 0.8059, 0.7702], ["Al", 0.3919, 0.8601, 0.8919], ["Al", 0.92, 0.0589, 0.8772], ["O", 0.5764, 0.2053, 0.8967], ["O", 0.1043, 0.5812, 0.8192], ["O", 0.0573, 0.0082, 0.9348], ["O", 0.3062, 0.6263, 0.1557], ["O", 0.9076, 0.3874, 0.1401], ["O", 0.3997, 0.2579, 0.6391], ["In", 0.4756, 0.1221, 0.7462], ["O", 0.9511, 0.9575, 0.382], ["Al", 0.0304, 0.8425, 0.1371], ["Al", 0.7565, 0.0628, 0.09], ["Al", 0.5744, 0.7534, 0.3636], ["O", 0.8767, 0.5671, 0.9369], ["Al", 0.2529, 0.2699, 0.6956], ["O", 0.8922, 0.3795, 0.3464], ["O", 0.2287, 0.411, 0.5648], ["Al", 0.8447, 0.2866, 0.0447], ["O", 0.405, 0.1317, 0.0256], ["O", 0.3026, 0.1673, 0.8055], ["O", 0.5978, 0.0247, 0.1184], ["O", 0.6595, 0.4326, 0.0043], ["O", 0.6795, 0.8565, 0.7352], ["O", 0.3559, 0.8002, 0.7411], ["O", 0.036, 0.5226, 0.4972], ["In", 0.7755, 0.9577, 0.3528], ["O", 0.706, 0.0141, 0.5053], ["Al", 0.0366, 0.8775, 0.4763], ["Al", 0.977, 0.6562, 0.4514], ["Al", 0.7394, 0.571, 0.9957], ["Al", 0.6199, 0.9282, 0.6042], ["O", 0.6989, 0.8039, 0.2931], ["O", 0.1379, 0.4389, 0.2553], ["O", 0.142, 0.554, 0.0292], ["Al", 0.9004, 0.309, 0.7678], ["Al", 0.2246, 0.4931, 0.1437], ["O", 0.8908, 0.8199, 0.1745], ["Al", 0.3767, 0.8502, 0.5885], ["O", 0.4471, 0.8212, 0.0429], ["O", 0.1988, 0.1845, 0.0406], ["Al", 0.2343, 0.693, 0.7774], ["O", 0.0927, 0.3041, 0.4108], ["O", 0.9798, 0.4085, 0.683], ["O", 0.9735, 0.1775, 0.7835], ["Al", 0.6058, 0.4529, 0.3957], ["Al", 0.0106, 0.0599, 0.2836], ["O", 0.5781, 0.6063, 0.4054], ["Al", 0.4537, 0.2531, 0.495], ["O", 0.6041, 0.4046, 0.7677], ["O", 0.3976, 0.7073, 0.5258], ["Al", 0.6485, 0.3641, 0.6254], ["O", 0.8193, 0.325, 0.8959], ["O", 0.093, 0.7526, 0.4067], ["In", 0.5125, 0.5595, 0.7927], ["O", 0.7696, 0.5961, 0.1461], ["Al", 0.1216, 0.4865, 0.6771], ["O", 0.6526, 0.6557, 0.8965], ["O", 0.4662, 0.5202, 0.6106], ["O", 0.2731, 0.9573, 0.9172], ["Al", 0.5552, 0.1714, 0.0507], ["O", 0.0654, 0.9567, 0.5998], ["O", 0.937, 0.7731, 0.5522], ["Al", 0.6635, 0.9748, 0.8349], ["Al", 0.4448, 0.6905, 0.1319], ["O", 0.6453, 0.6353, 0.6725], ["O", 0.8748, 0.6175, 0.3379], ["O", 0.7761, 0.287, 0.6748], ["Al", 0.7302, 0.7157, 0.7717], ["O", 0.2159, 0.6151, 0.6432], ["O", 0.049, 0.7726, 0.9932], ["O", 0.4786, 0.3721, 0.4067], ["O", 0.4866, 0.3009, 0.1271], ["O", 0.2897, 0.3999, 0.0381], ["Al", 0.7393, 0.1458, 0.5924]]}, "structure_after_r2scan": {"lattice_angstrom": [[11.243, -0.255, -0.202], [-0.255, 11.539, -0.105], [-0.202, -0.105, 11.517]], "sites_fractional": [["O", 0.1621, 0.781, 0.1828], ["O", 0.6704, 0.431, 0.2605], ["O", 0.9118, 0.9787, 0.7422], ["O", 0.1401, 0.0613, 0.3751], ["Al", 0.1912, 0.6979, 0.0573], ["O", 0.833, 0.0513, 0.2229], ["Al", 0.5478, 0.6528, 0.5572], ["O", 0.7155, 0.2094, 0.0774], ["Al", 0.5799, 0.4402, 0.1316], ["O", 0.4688, 0.9703, 0.6175], ["O", 0.1408, 0.1842, 0.6128], ["O", 0.7764, 0.0056, 0.9437], ["Al", 0.984, 0.6589, 0.8741], ["O", 0.291, 0.8937, 0.4578], ["Al", 0.8119, 0.7073, 0.2307], ["O", 0.9306, 0.1595, 0.0083], ["Al", 0.1404, 0.8786, 0.9035], ["Al", 0.3217, 0.5638, 0.5524], ["Al", 0.0646, 0.1158, 0.0746], ["Al", 0.4699, 0.9334, 0.1623], ["Al", 0.6638, 0.3342, 0.8814], ["In", 0.9036, 0.3608, 0.5173], ["Al", 0.0007, 0.0946, 0.6477], ["Al", 0.1733, 0.1877, 0.4645], ["O", 0.888, 0.7406, 0.78], ["Al", 0.1564, 0.4514, 0.4214], ["Al", 0.2693, 0.101, 0.9395], ["O", 0.5297, 0.5773, 0.1244], ["Al", 0.0123, 0.3289, 0.2619], ["O", 0.0314, 0.1886, 0.2123], ["O", 0.4663, 0.7885, 0.2636], ["Al", 0.3426, 0.2688, 0.074], ["O", 0.3471, 0.5728, 0.8526], ["O", 0.259, 0.753, 0.9327], ["In", 0.2622, 0.7372, 0.3424], ["O", 0.5989, 0.227, 0.5542], ["Al", 0.2947, 0.0213, 0.3712], ["Al", 0.224, 0.4858, 0.9056], ["O", 0.5124, 0.968, 0.8676], ["O", 0.6643, 0.0714, 0.7135], ["O", 0.8917, 0.1605, 0.5485], ["O", 0.6029, 0.804, 0.5081], ["Al", 0.826, 0.4742, 0.2446], ["Al", 0.9737, 0.8459, 0.6914], ["O", 0.1998, 0.3841, 0.787], ["O", 0.7161, 0.4366, 0.5096], ["O", 0.2671, 0.5667, 0.4039], ["O", 0.37, 0.0, 0.2463], ["O", 0.0601, 0.9862, 0.1547], ["O", 0.3303, 0.1615, 0.44], ["O", 0.109, 0.8072, 0.7694], ["Al", 0.3945, 0.8616, 0.8975], ["Al", 0.926, 0.0618, 0.8761], ["O", 0.5727, 0.2097, 0.8946], ["O", 0.108, 0.582, 0.817], ["O", 0.0674, 0.0127, 0.9334], ["O", 0.3045, 0.6294, 0.1598], ["O", 0.9107, 0.3852, 0.1404], ["O", 0.3969, 0.257, 0.6457], ["In", 0.4716, 0.1184, 0.7485], ["O", 0.9468, 0.9451, 0.3776], ["Al", 0.0294, 0.8395, 0.1311], ["Al", 0.7512, 0.0598, 0.0916], ["Al", 0.5791, 0.7484, 0.3652], ["O", 0.88, 0.5642, 0.9254], ["Al", 0.2516, 0.2656, 0.7035], ["O", 0.8888, 0.3715, 0.3433], ["O", 0.2275, 0.4196, 0.5646], ["Al", 0.8507, 0.2835, 0.0399], ["O", 0.4011, 0.1372, 0.0251], ["O", 0.2945, 0.1594, 0.8068], ["O", 0.5923, 0.0293, 0.1212], ["O", 0.6579, 0.4359, 0.9982], ["O", 0.6771, 0.8575, 0.737], ["O", 0.3543, 0.8046, 0.7456], ["O", 0.0326, 0.5193, 0.4923], ["In", 0.7683, 0.9571, 0.3583], ["O", 0.6979, 0.0174, 0.5043], ["Al", 0.0387, 0.8749, 0.4743], ["Al", 0.9772, 0.6525, 0.4526], ["Al", 0.7468, 0.5714, 0.9894], ["Al", 0.6199, 0.9283, 0.6053], ["O", 0.7047, 0.7952, 0.2937], ["O", 0.1358, 0.4377, 0.2538], ["O", 0.1407, 0.5525, 0.0263], ["Al", 0.9042, 0.3101, 0.7689], ["Al", 0.2207, 0.4931, 0.1431], ["O", 0.8877, 0.8095, 0.1594], ["Al", 0.3684, 0.8499, 0.5936], ["O", 0.4508, 0.8231, 0.0484], ["O", 0.199, 0.1899, 0.0436], ["Al", 0.2345, 0.6949, 0.7799], ["O", 0.0941, 0.3023, 0.4084], ["O", 0.983, 0.4076, 0.6817], ["O", 0.9744, 0.18, 0.7819], ["Al", 0.6058, 0.454, 0.3963], ["Al", 0.0014, 0.0514, 0.28], ["O", 0.5754, 0.6044, 0.4095], ["Al", 0.4491, 0.2541, 0.5019], ["O", 0.6072, 0.4071, 0.7623], ["O", 0.3994, 0.7132, 0.5313], ["Al", 0.652, 0.3634, 0.6242], ["O", 0.8214, 0.3247, 0.8948], ["O", 0.0907, 0.751, 0.4035], ["In", 0.5152, 0.5583, 0.7895], ["O", 0.7774, 0.5874, 0.1398], ["Al", 0.1275, 0.485, 0.6768], ["O", 0.658, 0.6587, 0.8968], ["O", 0.4617, 0.5268, 0.6112], ["O", 0.2785, 0.9553, 0.9268], ["Al", 0.5548, 0.1756, 0.0484], ["O", 0.0615, 0.9589, 0.5986], ["O", 0.9407, 0.7681, 0.5518], ["Al", 0.6643, 0.9758, 0.8342], ["Al", 0.4469, 0.6933, 0.134], ["O", 0.65, 0.6364, 0.6722], ["O", 0.8738, 0.6128, 0.3353], ["O", 0.7767, 0.2873, 0.6749], ["Al", 0.7314, 0.7212, 0.7739], ["O", 0.2148, 0.6198, 0.6442], ["O", 0.0502, 0.772, 0.9877], ["O", 0.4784, 0.369, 0.4135], ["O", 0.4927, 0.3075, 0.122], ["O", 0.2901, 0.4046, 0.0394], ["Al", 0.7348, 0.1474, 0.594]]}, "run_times": ["r²SCAN and HSE06 on the channel's crystal in our DFT code (4 atoms): 11 s on 16 vCPUs (Intel Xeon).", "melt and quench of the insulator on the channel with PET-MAD, 10 runs (302 atoms): 1,565 to 1,977 s each on 16 vCPUs (AMD EPYC).", "r²SCAN relaxation of the stack in our DFT code, 10 runs (392 atoms): 258 to 489 s each on 16 vCPUs (AMD EPYC, Intel Xeon).", "melt, quench and vibrations of the glass with PET-MAD, on its energy's gradient, 6 runs (125 atoms): 4,369 to 4,657 s each on 4 vCPUs (AMD EPYC).", "r²SCAN relaxation of the glass in our DFT code, 6 runs (125 atoms): 90 to 124 s each on 16 vCPUs (AMD EPYC, Intel Xeon).", "levels of the glass in our DFT code, once with HSE06 and twice with dielectric-dependent PBE0, 6 runs (125 atoms): 134 to 302 s each on 16 vCPUs (AMD EPYC)."]}